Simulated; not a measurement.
{"formula": "Li(O2)4", "space_group": "R-3m", "property": "Bader charges", "method": {"name": "r²SCAN, with Bader's analysis of the density", "program": "our DFT code", "known_error": "In our tests on over 100 crystals, our DFT code's and VASP's mean charges of an element differed by 0.01 e in the median, and by about 0.3 e at most, in perchlorates, where our DFT code's match a calculation with all the electrons."}, "notes": ["Sites are numbered by element in the order of the structure's list, and are given only where an element's atoms differ by 0.05 e or more.", "A Bader charge is not an oxidation state: in a salt it's usually smaller, and in an alloy it also counts how the atoms share the space.", "Our own script averages the atoms' charges, and gives any maximum of the density on a bond between two like atoms of a non-metal or metalloid to those atoms.", "Electrons between the atoms, as in an electride, count as an atom's unless the density has a maximum there.", "The remaining notes are on the crystal's structure and ground state.", "r²SCAN can give a metal moments that are too large, or that the real one lacks, and can choose the wrong order."], "caution": "The crystal's structure or ground state is in some doubt; see the notes after the results.", "structure": {"cell": {"a": 5.764, "c": 11.387}, "sites": [["Li", "3a", 0, 0, 0], ["O", "6c", 0, 0, 0.4472], ["O", "18h", 0.1661, 0.8339, 0.7789]], "relaxed_in": "r²SCAN", "starting_structure": "a calculated one from the Materials Project"}, "values": {"mean_charges_e": {"Li": 0.91, "O": -0.11}, "charges_of_unlike_sites_e": {"O1": 0.0, "O2": -0.15}, "mean_basin_volumes_Å3": {"Li": 3.1, "O": 13.3}}, "ground_state": {"method": "r²SCAN", "program": "our DFT code", "energy_above_hull_meV_per_atom": 56, "magnetic_order": "ferrimagnetic", "kind_of_order_is_decided_in_this_method": false}, "notes_on_the_results": {"notes": ["The remaining notes are on the crystal's structure and ground state.", "The crystal's relaxation moved far from the starting structure.", "The crystal's relaxation began in space group C2 with 9 atoms in the primitive cell, and ended within 0.03 Å of the higher symmetry of space group R-3m.", "The magnetic order is undecided, since the lowest states are too close to rank with confidence.", "The crystal's O₂ or O₃ groups have unpaired electrons, which r²SCAN spreads into a band. The superoxides of K, Rb and Cs are really insulators (Kováčik et al., 2012, arXiv:1206.1423), and this crystal may well be one too."]}, "run_times": {"this_property": ["Our DFT code, r²SCAN single point with Bader charges (9 atoms, 384 k-points, spin-polarised): 20 s on 16 vCPUs (AMD EPYC)."]}}